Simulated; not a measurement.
{"material": "amorphous Hf₂La₂O₇ on InGaP₂", "family": "amorphous insulators on silicon, germanium and other cubic channels", "design": {"channel": "InGaP2", "host": "La", "guest": "Hf", "share": 0.5, "nitrogen": 0}, "what": "one periodic stack of amorphous Hf₂La₂O₇ and InGaP₂(001), with two interfaces", "formula": "Ga24Hf22In24La22O89P40", "method": "A stack is periodic, with two abrupt interfaces on InGaP₂(001), and has no native oxide, interlayer, hydrogen or fixed charge. Both of the channel's faces end in Ga and In. The insulator has just enough extra anions to take the electrons of the faces' cut bonds. The channel is an unstrained, ordered cell of eight atoms, and not a random alloy. The insulator was melted and quenched between the faces by the learned potential PET-MAD, with every mass set to 25 u, under restraints that keep the channel whole, its back bonds free of anions, the anions apart and the film unpolarised. Then r²SCAN relaxed it for up to about eight steps at one k-point, with the channel's inner planes held, and lined up the two sides by the potentials at their atoms. The insulator's edges are medians over 6 cells of the glass alone, which PET-MAD quenched and r²SCAN relaxed. They are from PBE0 with 1/ε∞ of exact exchange, in one snapshot of PET-MAD's zero-point and 300 K vibrations. The channel's edges are HSE06's at r²SCAN's lattice, with the valence edge raised as spin–orbit coupling raises r²SCAN's. The code is our DFT code, but for the channel's lattice and spin–orbit shift and the glass's ε∞, which are VASP's.", "check_against_measurements": {"summary": "This method failed its check, against internal photoemission from one group on 12 channels and photoemission from seven groups on silicon. Between channels, a change in the insulator's conduction edge over the channel's valence edge was 0.68 eV off (root mean square), where 0.5 was allowed and predicting no change gives 0.70. A change of insulator was 0.69 eV off for electrons, against 0.64, and 0.87 for holes, against 0.92. Without silica, both were about twice as far off as predicting no change. Against internal photoemission, the conduction edges of insulators other than silica lay 0.5 eV too low on silicon, on average, and 0.5 eV too high on germanium. Barriers for holes were 0.7 eV too high on average, and Al₂O₃'s and HfO₂'s on silicon 0.9 to 2.3 eV too high. Nine of the alloy channels weren't compared, SiGe among them. The channel's gap, which the barrier for electrons subtracts, is unchecked, as are the density, the permittivity and the bonds.", "properties": {}}, "caveats": ["The potential feels no long-range field, and it sets where the ions near the interface end up, and so the interface's dipole. Melting eight pairs again in r²SCAN moved their mean barriers by up to 0.7 eV, and the standard errors leave that out.", "A stack has a gap if r²SCAN gives it over 0.3 eV at its one k-point. The others are averaged in, and the mean is unsound if they are the majority.", "By our own rule, a cell is partly crystallised if its cations' strongest Bragg peak is over half a perfect crystal's. Glassy ones have 0.15 to 0.4 of it, and some lie between.", "The hybrid's gaps of these glasses can miss those of real films by about 2 eV either way. Silica's is 9.9 eV against a measured 8.9 (Afanas'ev and Stesmans, 2000)."], "this_stack": {"electron_barrier_ev": 2.295, "hole_barrier_ev": 1.724, "r2scan_gap_at_one_k_point_ev": 1.954}, "mean_of_all_stacks": {"electron_barrier_ev": 1.782, "hole_barrier_ev": 2.241, "percent_with_a_gap": 100.0}, "partly_crystallised": false, "strongest_bragg_peak_of_the_cations": 0.257, "mean_atom_of_the_channel_faces": {"bonds_to_insulator_anions": 2.125, "bonds_to_insulator_cations": 0.0, "bonds_along_the_face": 0.0, "share_with_under_four_bonds": 0.0}, "largest_force_left_ev_angstrom": 0.076, "quench_ps": 13.8, "structure_from_learned_potential": {"lattice_angstrom": [[11.355, 0.0, 0.0], [0.0, 11.355, 0.0], [0.0, 0.0, 31.895]], "sites_fractional": [["Ga", 0.9712, 0.9836, 0.4378], ["In", 0.2985, 0.2641, 0.4439], ["Ga", 0.0168, 0.5152, 0.4373], ["In", 0.2294, 0.7524, 0.4353], ["Ga", 0.519, 0.0354, 0.457], ["In", 0.7344, 0.2526, 0.4507], ["Ga", 0.492, 0.5095, 0.446], ["In", 0.741, 0.7611, 0.4541], ["P", 0.1216, 0.3629, 0.4016], ["P", 0.405, 0.1233, 0.4009], ["P", 0.1021, 0.8815, 0.3939], ["P", 0.3891, 0.6373, 0.4001], ["P", 0.6122, 0.3819, 0.4036], ["P", 0.879, 0.1396, 0.4018], ["P", 0.604, 0.8778, 0.4063], ["P", 0.8748, 0.6311, 0.4041], ["Ga", 0.0006, 0.2493, 0.3553], ["In", 0.2549, 0.0052, 0.3561], ["Ga", 0.9922, 0.7467, 0.3544], ["In", 0.253, 0.5014, 0.357], ["Ga", 0.5059, 0.2545, 0.3553], ["In", 0.745, 0.9984, 0.3588], ["Ga", 0.5044, 0.757, 0.3561], ["In", 0.7502, 0.501, 0.357], ["P", 0.1144, 0.125, 0.3115], ["P", 0.3856, 0.375, 0.3115], ["P", 0.1144, 0.625, 0.3115], ["P", 0.3856, 0.875, 0.3115], ["P", 0.6144, 0.125, 0.3115], ["P", 0.8856, 0.375, 0.3115], ["P", 0.6144, 0.625, 0.3115], ["P", 0.8856, 0.875, 0.3115], ["Ga", 0.0, 0.0, 0.267], ["In", 0.25, 0.25, 0.267], ["Ga", 0.0, 0.5, 0.267], ["In", 0.25, 0.75, 0.267], ["Ga", 0.5, 0.0, 0.267], ["In", 0.75, 0.25, 0.267], ["Ga", 0.5, 0.5, 0.267], ["In", 0.75, 0.75, 0.267], ["P", 0.1144, 0.375, 0.2225], ["P", 0.3856, 0.125, 0.2225], ["P", 0.1144, 0.875, 0.2225], ["P", 0.3856, 0.625, 0.2225], ["P", 0.6144, 0.375, 0.2225], ["P", 0.8856, 0.125, 0.2225], ["P", 0.6144, 0.875, 0.2225], ["P", 0.8856, 0.625, 0.2225], ["Ga", 0.0, 0.25, 0.178], ["In", 0.25, 0.0, 0.178], ["Ga", 0.0, 0.75, 0.178], ["In", 0.25, 0.5, 0.178], ["Ga", 0.5, 0.25, 0.178], ["In", 0.75, 0.0, 0.178], ["Ga", 0.5, 0.75, 0.178], ["In", 0.75, 0.5, 0.178], ["P", 0.1144, 0.125, 0.1335], ["P", 0.3856, 0.375, 0.1335], ["P", 0.1144, 0.625, 0.1335], ["P", 0.3856, 0.875, 0.1335], ["P", 0.6144, 0.125, 0.1335], ["P", 0.8856, 0.375, 0.1335], ["P", 0.6144, 0.625, 0.1335], ["P", 0.8856, 0.875, 0.1335], ["Ga", 0.0049, 0.9976, 0.0893], ["In", 0.2547, 0.2446, 0.0882], ["Ga", 0.0021, 0.4987, 0.0886], ["In", 0.2501, 0.751, 0.0875], ["Ga", 0.5018, 0.9947, 0.0895], ["In", 0.7573, 0.2449, 0.0884], ["Ga", 0.5051, 0.4954, 0.0924], ["In", 0.7543, 0.7467, 0.0864], ["P", 0.1297, 0.3856, 0.0434], ["P", 0.3836, 0.1078, 0.0445], ["P", 0.1271, 0.89, 0.0424], ["P", 0.397, 0.6178, 0.048], ["P", 0.6081, 0.3648, 0.047], ["P", 0.8973, 0.1217, 0.0434], ["P", 0.6175, 0.8783, 0.0426], ["P", 0.889, 0.6128, 0.0396], ["Ga", 0.0273, 0.2434, 0.0038], ["In", 0.2543, 0.0155, 0.9862], ["Ga", 0.9982, 0.7733, 0.0046], ["In", 0.3041, 0.472, 0.001], ["Ga", 0.5009, 0.2293, 0.0027], ["In", 0.7487, 0.0117, 0.9994], ["Ga", 0.5128, 0.7351, 0.0035], ["In", 0.7187, 0.4969, 0.0005], ["La", 0.1179, 0.5998, 0.7854], ["O", 0.3756, 0.4115, 0.4676], ["O", 0.2227, 0.9063, 0.8336], ["O", 0.6636, 0.8001, 0.9061], ["La", 0.6388, 0.536, 0.7748], ["Hf", 0.2721, 0.2443, 0.9274], ["Hf", 0.658, 0.815, 0.8384], ["O", 0.524, 0.5596, 0.5001], ["O", 0.0771, 0.5795, 0.875], ["La", 0.4235, 0.8094, 0.5218], ["O", 0.2397, 0.18, 0.4975], ["O", 0.3773, 0.8937, 0.7652], ["O", 0.0304, 0.5285, 0.5731], ["O", 0.8012, 0.3177, 0.5053], ["O", 0.106, 0.7505, 0.6266], ["O", 0.1369, 0.6095, 0.4582], ["O", 0.7732, 0.1163, 0.7715], ["Hf", 0.5825, 0.2447, 0.7103], ["La", 0.6289, 0.6338, 0.5727], ["Hf", 0.3659, 0.798, 0.8246], ["O", 0.1483, 0.3759, 0.9103], ["O", 0.6296, 0.5788, 0.6485], ["O", 0.165, 0.197, 0.7761], ["O", 0.2402, 0.8536, 0.4881], ["O", 0.7247, 0.634, 0.8457], ["O", 0.6915, 0.3689, 0.7296], ["O", 0.376, 0.1034, 0.9392], ["O", 0.7578, 0.0113, 0.933], ["O", 0.4011, 0.7869, 0.9664], ["Hf", 0.8576, 0.0103, 0.8157], ["O", 0.9553, 0.4569, 0.8079], ["O", 0.7479, 0.8676, 0.7841], ["O", 0.9946, 0.9428, 0.9107], ["O", 0.54, 0.7421, 0.7948], ["La", 0.1576, 0.0043, 0.7709], ["O", 0.6073, 0.3737, 0.8264], ["O", 0.6491, 0.0191, 0.8343], ["O", 0.9879, 0.2946, 0.5628], ["O", 0.9233, 0.3271, 0.9704], ["O", 0.441, 0.0146, 0.507], ["Hf", 0.1374, 0.382, 0.5972], ["O", 0.1528, 0.1758, 0.9727], ["O", 0.0292, 0.0533, 0.8304], ["O", 0.6976, 0.0664, 0.5835], ["O", 0.178, 0.4764, 0.7313], ["La", 0.5795, 0.9505, 0.6266], ["O", 0.3707, 0.359, 0.8876], ["O", 0.8319, 0.1822, 0.8471], ["O", 0.5235, 0.5617, 0.8841], ["O", 0.2266, 0.9713, 0.5657], ["La", 0.0069, 0.1215, 0.6129], ["O", 0.6219, 0.6395, 0.9746], ["O", 0.0845, 0.0117, 0.6666], ["O", 0.6573, 0.8043, 0.5116], ["Hf", 0.2458, 0.5034, 0.8795], ["O", 0.4469, 0.0904, 0.5993], ["O", 0.6297, 0.0743, 0.6944], ["O", 0.2944, 0.6898, 0.8753], ["O", 0.4936, 0.4767, 0.5822], ["La", 0.8142, 0.4044, 0.6604], ["O", 0.2969, 0.7316, 0.6869], ["O", 0.6747, 0.4325, 0.9303], ["La", 0.0556, 0.2519, 0.4985], ["O", 0.3116, 0.6737, 0.7836], ["La", 0.8548, 0.0541, 0.7056], ["Hf", 0.2582, 0.739, 0.936], ["Hf", 0.3329, 0.1308, 0.5536], ["Hf", 0.6616, 0.1942, 0.8184], ["O", 0.8188, 0.856, 0.6973], ["O", 0.4792, 0.5614, 0.7289], ["O", 0.5576, 0.8059, 0.6999], ["Hf", 0.415, 0.7252, 0.7313], ["O", 0.0389, 0.7085, 0.7292], ["O", 0.6222, 0.1552, 0.9748], ["La", 0.7714, 0.9766, 0.5265], ["La", 0.2958, 0.3443, 0.7601], ["O", 0.7675, 0.6473, 0.7348], ["O", 0.6047, 0.2123, 0.8836], ["O", 0.875, 0.6183, 0.6546], ["O", 0.422, 0.309, 0.705], ["O", 0.0963, 0.7085, 0.9638], ["O", 0.1878, 0.1563, 0.8813], ["O", 0.6042, 0.31, 0.6505], ["La", 0.9293, 0.7327, 0.5926], ["Hf", 0.7258, 0.7082, 0.6744], ["O", 0.7262, 0.7909, 0.6158], ["O", 0.4288, 0.2791, 0.5426], ["La", 0.7957, 0.2459, 0.9205], ["Hf", 0.1328, 0.5836, 0.5223], ["Hf", 0.1341, 0.9915, 0.8801], ["O", 0.2076, 0.4158, 0.5357], ["O", 0.8547, 0.6538, 0.9155], ["Hf", 0.9031, 0.5711, 0.8517], ["O", 0.4901, 0.8734, 0.8596], ["O", 0.8984, 0.4152, 0.8883], ["Hf", 0.889, 0.774, 0.7521], ["O", 0.4793, 0.8045, 0.5878], ["O", 0.9571, 0.9486, 0.7632], ["La", 0.6075, 0.2555, 0.5814], ["O", 0.0343, 0.042, 0.4878], ["O", 0.6595, 0.1, 0.4754], ["O", 0.941, 0.6982, 0.8077], ["O", 0.2256, 0.9146, 0.9293], ["La", 0.5498, 0.0189, 0.9111], ["O", 0.2561, 0.476, 0.628], ["O", 0.8696, 0.8872, 0.4664], ["O", 0.2152, 0.4319, 0.8234], ["La", 0.0106, 0.508, 0.9439], ["Hf", 0.6683, 0.6233, 0.9119], ["La", 0.2281, 0.8837, 0.6406], ["O", 0.8142, 0.606, 0.5443], ["Hf", 0.8478, 0.8561, 0.92], ["La", 0.1082, 0.5828, 0.6729], ["O", 0.2004, 0.2117, 0.5895], ["Hf", 0.1061, 0.9144, 0.5258], ["O", 0.265, 0.5555, 0.9439], ["O", 0.8664, 0.1944, 0.6569], ["O", 0.9963, 0.4633, 0.4924], ["La", 0.451, 0.473, 0.6569], ["La", 0.0402, 0.2893, 0.8379], ["O", 0.8273, 0.8789, 0.8569], ["O", 0.3884, 0.3263, 0.9741], ["Hf", 0.3892, 0.4581, 0.5319], ["O", 0.7603, 0.4029, 0.59], ["O", 0.5399, 0.1753, 0.7712], ["O", 0.9618, 0.9505, 0.566], ["O", 0.0614, 0.7452, 0.5332], ["Hf", 0.8748, 0.4402, 0.5449], ["O", 0.0276, 0.3915, 0.6461], ["O", 0.3029, 0.623, 0.5312], ["Hf", 0.5436, 0.3882, 0.8847], ["O", 0.8676, 0.8494, 0.9838], ["La", 0.5779, 0.9637, 0.7543]]}, "structure_after_r2scan": {"lattice_angstrom": [[11.355, 0.0, 0.0], [0.0, 11.355, 0.0], [0.0, 0.0, 31.895]], "sites_fractional": [["Ga", 0.9654, 0.9784, 0.4386], ["In", 0.2911, 0.2633, 0.4456], ["Ga", 0.0162, 0.5158, 0.4365], ["In", 0.2305, 0.7547, 0.4373], ["Ga", 0.5164, 0.035, 0.4581], ["In", 0.733, 0.2472, 0.4498], ["Ga", 0.4896, 0.5074, 0.446], ["In", 0.7346, 0.7553, 0.4575], ["P", 0.1192, 0.3623, 0.4014], ["P", 0.4028, 0.1254, 0.4019], ["P", 0.1008, 0.8806, 0.3948], ["P", 0.3879, 0.6383, 0.4005], ["P", 0.611, 0.3799, 0.4037], ["P", 0.8781, 0.1363, 0.4013], ["P", 0.602, 0.8747, 0.4074], ["P", 0.8725, 0.6322, 0.4044], ["Ga", 0.9999, 0.2485, 0.3554], ["In", 0.2544, 0.005, 0.3571], ["Ga", 0.9916, 0.7461, 0.3549], ["In", 0.2521, 0.5007, 0.3578], ["Ga", 0.5044, 0.2537, 0.3558], ["In", 0.7425, 0.9951, 0.3596], ["Ga", 0.5037, 0.7566, 0.3564], ["In", 0.7499, 0.5002, 0.3574], ["P", 0.1144, 0.125, 0.3115], ["P", 0.3856, 0.375, 0.3115], ["P", 0.1144, 0.625, 0.3115], ["P", 0.3856, 0.875, 0.3115], ["P", 0.6144, 0.125, 0.3115], ["P", 0.8856, 0.375, 0.3115], ["P", 0.6144, 0.625, 0.3115], ["P", 0.8856, 0.875, 0.3115], ["Ga", 0.0, 0.0, 0.267], ["In", 0.25, 0.25, 0.267], ["Ga", 0.0, 0.5, 0.267], ["In", 0.25, 0.75, 0.267], ["Ga", 0.5, 0.0, 0.267], ["In", 0.75, 0.25, 0.267], ["Ga", 0.5, 0.5, 0.267], ["In", 0.75, 0.75, 0.267], ["P", 0.1144, 0.375, 0.2225], ["P", 0.3856, 0.125, 0.2225], ["P", 0.1144, 0.875, 0.2225], ["P", 0.3856, 0.625, 0.2225], ["P", 0.6144, 0.375, 0.2225], ["P", 0.8856, 0.125, 0.2225], ["P", 0.6144, 0.875, 0.2225], ["P", 0.8856, 0.625, 0.2225], ["Ga", 0.0, 0.25, 0.178], ["In", 0.25, 0.0, 0.178], ["Ga", 0.0, 0.75, 0.178], ["In", 0.25, 0.5, 0.178], ["Ga", 0.5, 0.25, 0.178], ["In", 0.75, 0.0, 0.178], ["Ga", 0.5, 0.75, 0.178], ["In", 0.75, 0.5, 0.178], ["P", 0.1144, 0.125, 0.1335], ["P", 0.3856, 0.375, 0.1335], ["P", 0.1144, 0.625, 0.1335], ["P", 0.3856, 0.875, 0.1335], ["P", 0.6144, 0.125, 0.1335], ["P", 0.8856, 0.375, 0.1335], ["P", 0.6144, 0.625, 0.1335], ["P", 0.8856, 0.875, 0.1335], ["Ga", 0.0046, 0.9977, 0.0887], ["In", 0.254, 0.2449, 0.0875], ["Ga", 0.0007, 0.4994, 0.0875], ["In", 0.2481, 0.7522, 0.0871], ["Ga", 0.5004, 0.9961, 0.0889], ["In", 0.7557, 0.2465, 0.0877], ["Ga", 0.504, 0.4956, 0.0916], ["In", 0.7527, 0.7475, 0.0857], ["P", 0.1279, 0.3846, 0.043], ["P", 0.3796, 0.1058, 0.0437], ["P", 0.1244, 0.8887, 0.0413], ["P", 0.3931, 0.6175, 0.0478], ["P", 0.6035, 0.3633, 0.0461], ["P", 0.8949, 0.1211, 0.0433], ["P", 0.6151, 0.8788, 0.0422], ["P", 0.8825, 0.6117, 0.0385], ["Ga", 0.0251, 0.2419, 0.0031], ["In", 0.2547, 0.0098, 0.9834], ["Ga", 0.9927, 0.7717, 0.0035], ["In", 0.3002, 0.4723, 0.9993], ["Ga", 0.4957, 0.2265, 0.0006], ["In", 0.7473, 0.0116, 0.9978], ["Ga", 0.5045, 0.7381, 0.0031], ["In", 0.7086, 0.4983, 0.9986], ["La", 0.1121, 0.596, 0.786], ["O", 0.3686, 0.4142, 0.4662], ["O", 0.2129, 0.9039, 0.8278], ["O", 0.654, 0.8009, 0.9049], ["La", 0.6447, 0.5276, 0.7736], ["Hf", 0.2648, 0.2407, 0.9267], ["Hf", 0.6483, 0.8142, 0.8365], ["O", 0.5247, 0.5538, 0.5003], ["O", 0.0697, 0.5762, 0.8739], ["La", 0.4198, 0.8104, 0.5247], ["O", 0.2282, 0.1773, 0.4978], ["O", 0.3641, 0.8892, 0.7598], ["O", 0.023, 0.53, 0.5719], ["O", 0.81, 0.3116, 0.5029], ["O", 0.1056, 0.7457, 0.6273], ["O", 0.1347, 0.6115, 0.4578], ["O", 0.7595, 0.1176, 0.7705], ["Hf", 0.5744, 0.2459, 0.7081], ["La", 0.634, 0.6164, 0.5723], ["Hf", 0.3544, 0.7961, 0.8233], ["O", 0.1463, 0.378, 0.9133], ["O", 0.6201, 0.5768, 0.648], ["O", 0.1629, 0.1933, 0.7739], ["O", 0.2385, 0.8572, 0.4899], ["O", 0.7155, 0.6339, 0.8447], ["O", 0.692, 0.3625, 0.7277], ["O", 0.375, 0.1033, 0.9393], ["O", 0.7578, 0.012, 0.9315], ["O", 0.3895, 0.7957, 0.968], ["Hf", 0.8483, 0.0122, 0.8137], ["O", 0.9451, 0.4543, 0.8071], ["O", 0.7393, 0.869, 0.782], ["O", 0.996, 0.9174, 0.9048], ["O", 0.5311, 0.7475, 0.7922], ["La", 0.154, 0.0013, 0.7578], ["O", 0.5969, 0.3734, 0.826], ["O", 0.6315, 0.0196, 0.8322], ["O", 0.9838, 0.2969, 0.5629], ["O", 0.9196, 0.3228, 0.9699], ["O", 0.4343, 0.0158, 0.5074], ["Hf", 0.1285, 0.3835, 0.5963], ["O", 0.1502, 0.1727, 0.9728], ["O", 0.0162, 0.058, 0.8296], ["O", 0.69, 0.0662, 0.5821], ["O", 0.1783, 0.4744, 0.7325], ["La", 0.5743, 0.954, 0.6261], ["O", 0.3634, 0.3565, 0.8869], ["O", 0.8195, 0.1824, 0.8456], ["O", 0.5132, 0.561, 0.8837], ["O", 0.2185, 0.9782, 0.5684], ["La", 0.0448, 0.1028, 0.6215], ["O", 0.6125, 0.6426, 0.9737], ["O", 0.1376, 0.0037, 0.6763], ["O", 0.6463, 0.8077, 0.5134], ["Hf", 0.2403, 0.5019, 0.8798], ["O", 0.447, 0.1004, 0.5976], ["O", 0.6152, 0.0724, 0.6928], ["O", 0.284, 0.6907, 0.8738], ["O", 0.4838, 0.4722, 0.5821], ["La", 0.8092, 0.3994, 0.6578], ["O", 0.3111, 0.6936, 0.6837], ["O", 0.6666, 0.4348, 0.9303], ["La", 0.0413, 0.2474, 0.4984], ["O", 0.3079, 0.6684, 0.7833], ["La", 0.8316, 0.0504, 0.705], ["Hf", 0.251, 0.7422, 0.9348], ["Hf", 0.3286, 0.1322, 0.5529], ["Hf", 0.6496, 0.1939, 0.8176], ["O", 0.8203, 0.8501, 0.6936], ["O", 0.483, 0.5524, 0.7316], ["O", 0.5542, 0.8021, 0.699], ["Hf", 0.4167, 0.7144, 0.7323], ["O", 0.0371, 0.7099, 0.7299], ["O", 0.6199, 0.1543, 0.9738], ["La", 0.7737, 0.9765, 0.5281], ["La", 0.2964, 0.34, 0.761], ["O", 0.7645, 0.6466, 0.7331], ["O", 0.5957, 0.2124, 0.8831], ["O", 0.8641, 0.6123, 0.652], ["O", 0.4162, 0.3133, 0.7025], ["O", 0.0923, 0.7075, 0.9631], ["O", 0.1789, 0.154, 0.8811], ["O", 0.6087, 0.3035, 0.649], ["La", 0.9276, 0.7318, 0.5935], ["Hf", 0.716, 0.7071, 0.6733], ["O", 0.7144, 0.7878, 0.6139], ["O", 0.424, 0.2785, 0.5381], ["La", 0.7883, 0.2463, 0.9192], ["Hf", 0.1287, 0.585, 0.5216], ["Hf", 0.127, 0.9875, 0.874], ["O", 0.2037, 0.4185, 0.5356], ["O", 0.8453, 0.6533, 0.9145], ["Hf", 0.8958, 0.5692, 0.8509], ["O", 0.4793, 0.8707, 0.8584], ["O", 0.8899, 0.4138, 0.8881], ["Hf", 0.8847, 0.7735, 0.7507], ["O", 0.4393, 0.8219, 0.5941], ["O", 0.9478, 0.9502, 0.761], ["La", 0.598, 0.2551, 0.5792], ["O", 0.0205, 0.0365, 0.4899], ["O", 0.6559, 0.0997, 0.4769], ["O", 0.9318, 0.6966, 0.807], ["O", 0.2225, 0.9171, 0.9251], ["La", 0.5459, 0.0159, 0.9093], ["O", 0.246, 0.4798, 0.6269], ["O", 0.8614, 0.8833, 0.4661], ["O", 0.2082, 0.4269, 0.8241], ["La", 0.0017, 0.5051, 0.943], ["Hf", 0.6581, 0.6248, 0.9108], ["La", 0.2569, 0.8541, 0.639], ["O", 0.8125, 0.6076, 0.5387], ["Hf", 0.8427, 0.8523, 0.9177], ["La", 0.1033, 0.5778, 0.6738], ["O", 0.2022, 0.2168, 0.5907], ["Hf", 0.1024, 0.9154, 0.5277], ["O", 0.2675, 0.5598, 0.9431], ["O", 0.8886, 0.1786, 0.6577], ["O", 0.9949, 0.4653, 0.4914], ["La", 0.436, 0.4819, 0.657], ["La", 0.0355, 0.2824, 0.8346], ["O", 0.8126, 0.8849, 0.8556], ["O", 0.3842, 0.3257, 0.9732], ["Hf", 0.3831, 0.4579, 0.5309], ["O", 0.7486, 0.4151, 0.586], ["O", 0.5273, 0.1798, 0.7696], ["O", 0.9633, 0.9481, 0.57], ["O", 0.0592, 0.7464, 0.5333], ["Hf", 0.8732, 0.4412, 0.5428], ["O", 0.0215, 0.394, 0.6458], ["O", 0.3001, 0.6256, 0.5297], ["Hf", 0.5348, 0.3874, 0.8846], ["O", 0.865, 0.8512, 0.9819], ["La", 0.5607, 0.964, 0.7544]]}, "definitions": "The barrier for holes is the channel's valence edge less the insulator's, and that for electrons is the insulator's conduction edge less the channel's. By our own rule, the glass's valence edge passes over one filled level for every 20 anions, which in oxides usually puts it 0.2 to 0.7 eV under the highest, and with nitrogen can put it further. Its conduction edge passes over up to as many empty levels that are spread over fewer than ten atoms.", "run_times": ["r²SCAN and HSE06 on the channel's crystal in our DFT code (8 atoms): 85 s on 16 vCPUs (Intel Xeon).", "melt, quench and vibrations of the glass with PET-MAD, 6 runs (99 atoms): 818 to 2,254 s each on 4 vCPUs (AMD EPYC, Intel Xeon).", "r²SCAN relaxation of the glass in our DFT code, 6 runs (99 atoms): 129 to 934 s each on 16 vCPUs (AMD EPYC, Intel Xeon).", "levels of the glass in our DFT code, once with HSE06 and twice with dielectric-dependent PBE0, 6 runs (99 atoms): 466 to 1,230 s each on 16 vCPUs (AMD EPYC, Intel Xeon).", "melt and quench of the insulator on the channel with PET-MAD, 10 runs (221 atoms): 504 to 1,746 s each on 16 vCPUs (AMD EPYC, Intel Xeon).", "r²SCAN relaxation of the stack in our DFT code, 10 runs (221 atoms): 222 to 866 s each on 16 vCPUs (AMD EPYC, Intel Xeon)."]}